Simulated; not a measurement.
{"reaction": "ZrCl2(NMe2)2 → ZrCl2(NMe2) + NMe2", "what": "Loss of NMe2 from dichlorobis(dimethylamido)zirconium as a radical, in the gas", "ligands": {"NMe2": "dimethylamido"}, "about": "Each species is calculated as one uncharged molecule in vacuum, in its lowest form found, whatever its form in a real solid, liquid or vapour. Molecules are chosen to fill series, and some have never been made.", "series": ["Loss of NMe2 from MCl2(NMe2)2 as a radical, in the gas", "Loss of X from ZrCl2X2 as a radical, in the gas", "Loss of NMe2 from Zr(NMe2)2Z2 as a radical, in the gas", "Loss of NMe2 from Zr(NMe2)ₙCl₄₋ₙ as a radical, in the gas"], "method": {"program": "The DFT code, in Gaussian basis sets, with all electrons and scalar relativity (X2C).", "structures": "Shapes, conformers and spins were searched with the learned potential OrbMol-v2. The lowest few of each spin were then relaxed in PBE0-D3(BJ), which also gave the harmonic vibrations. That used x2c-TZVPPall on C and H, and the energies' basis on other atoms.", "energies": "Single points on those structures, each with a search for lower electronic states, in x2c-TZVPPall (quadruple zeta from K on) with added diffuse functions, and with no counterpoise correction. Open shells are unrestricted, and so is a singlet where that lowers it. Each species has the spin that is lowest in ωB97M-V, which is the main method. ωB97M(2) is a double hybrid. Its second-order term can fail badly for a partly filled d shell, above all in the first row.", "CCSD(T)": "On restricted Hartree–Fock orbitals, in x2c-TZVPPall, plus MP2's change on going to x2c-QZVPPall with added diffuse functions. Hf to Hg instead have cc-pwCVTZ-PP and cc-pwCVQZ-PP, with core potentials. The valence is correlated, with any shells just under it, and the rest is frozen. It isn't extrapolated to a complete basis.", "thermal_terms": "An ideal gas at 1 bar, of rigid rotors with PBE0-D3(BJ)'s unscaled harmonic vibrations. The entropy of modes under about 100 cm⁻¹ is damped by Grimme's formula. Only one conformer counts, so entropies and free energies of floppy molecules are rough. All the methods share these terms, and the spin–orbit shift.", "charges_and_bond_orders": "Intrinsic charges and spin populations come from the DFT code's own form of intrinsic atomic orbitals, and bond orders are Wiberg–Mayer indices in similar orbitals.", "spin_orbit_coupling": "Its shift is that of self-consistent two-component PBE0, in a triple-zeta basis with spin–orbit core potentials on heavy atoms. A light degenerate radical has its first-order lowering instead, and a free F, Cl or Br atom has its hydride's shift plus that lowering (an atom's from the DFT code's built-in PBE atom)."}, "check_against_measurements": "This reaction counts as unchecked, as the check had too few cases like it. On 30 measured transition metals' bond enthalpies (nearly all to F, Cl or methyl, and none of them to Zr or Hf), ωB97M-V is off by a mean of 18 kJ/mol (4.8%), and passes the marks that were set beforehand.", "check_of_the_search": "Of 139 random reactions that were searched again, with 2.5 times the effort and other random starts, 0 of 263 species and 2 of 32 saddles came out over 4 kJ/mol lower. The largest fall in a barrier was 41 kJ/mol (13%). The reaction enthalpies moved by a mean of 0.1 kJ/mol (0.04%). That leaves out 1 whose repeat hadn't ended.", "products_less_reactants": {"enthalpy_at_298_K_kJ_per_mol": {"ωB97M-V": 369.0, "PBE0-D3(BJ)": 359.2, "r²SCAN-D4": 350.8, "ωB97M(2)": 376.9, "CCSD(T)": 377.7}, "agreement": "The 5 values agree on its sign. They span 27 kJ/mol, or 7% of ωB97M-V's.", "its_parts_kJ_per_mol": {"ωB97M-V electronic energy": 379.5, "spin–orbit shift": -0.1, "PBE0-D3(BJ) zero-point energy": -11.7, "heating to 298 K": 1.3}, "PBE0-D3(BJ)_entropy_at_298_K_J_per_mol_K": 180, "ωB97M-V_Gibbs_energy_at_1_bar_kJ_per_mol": {"298 K": 315, "500 K": 278, "700 K": 241}, "D3(BJ)_dispersion's_part_of_PBE0's_value_kJ_per_mol": 18.5}, "the_broken_bond_in_PBE0-D3(BJ)": {"ligand": "NMe2", "distances_Å": {"Zr–N": 1.999}, "bond_order": 1.07, "relaxed_force_constant_N_per_m": 327, "ligand's_intrinsic_charge_e": -0.23, "ligand's_Bader_charge_e": -0.5, "electronic_energy_to_part_the_unrelaxed_fragments_kJ_per_mol": 392, "their_relaxation_afterwards_kJ_per_mol": {"the rest": -21, "the ligand": -2}}, "ceilings_on_the_rate": {"method": "A rough ceiling, as no path was searched: the equilibrium constant, times the rate at which the two products would rejoin if every collision of hard spheres 5 Å across did so, and at most kT/h. A barrier to rejoining, a change of spin or the need to line up makes the real rate lower, perhaps by powers of ten. It's the forward rate alone, in the high-pressure limit, so a small molecule at a reactor's pressure can be far slower, and a surface far faster. The rates aren't checked against measurements, and an error of 10 kJ/mol changes one 8-fold at 300 °C. The methods share their entropies, whose error can be tenfold too, and isn't in the spread.", "200 °C": {"log10_of_the_rate_per_s": {"ωB97M-V": -21.4, "PBE0-D3(BJ)": -20.3, "r²SCAN-D4": -19.4, "ωB97M(2)": -22.3, "CCSD(T)": -22.4}, "spread_across_methods_in_powers_of_ten": 3.0, "in_ωB97M-V": {"set_by": "the products' parting", "ΔH_kJ_per_mol": 367, "log10_of_the_prefactor_of_exp(−ΔH/RT)_per_s": 19.1}}, "300 °C": {"log10_of_the_rate_per_s": {"ωB97M-V": -14.3, "PBE0-D3(BJ)": -13.4, "r²SCAN-D4": -12.7, "ωB97M(2)": -15.0, "CCSD(T)": -15.1}, "spread_across_methods_in_powers_of_ten": 2.5, "in_ωB97M-V": {"set_by": "the products' parting", "ΔH_kJ_per_mol": 366, "log10_of_the_prefactor_of_exp(−ΔH/RT)_per_s": 19.0}}, "400 °C": {"log10_of_the_rate_per_s": {"ωB97M-V": -9.4, "PBE0-D3(BJ)": -8.6, "r²SCAN-D4": -7.9, "ωB97M(2)": -10.0, "CCSD(T)": -10.0}, "spread_across_methods_in_powers_of_ten": 2.1, "in_ωB97M-V": {"set_by": "the products' parting", "ΔH_kJ_per_mol": 365, "log10_of_the_prefactor_of_exp(−ΔH/RT)_per_s": 18.9}}}, "species": [{"species": "ZrCl2(NMe2)2", "name": "dichlorobis(dimethylamido)zirconium", "formula": "C4H12Cl2N2Zr", "spin": "singlet", "starts_relaxed": {"by the learned potential": 32, "by DFT, until clearly higher": 2}, "in_PBE0-D3(BJ)": {"bonds_to_the_centre": [{"ligand": "Cl", "count": 1, "distances_Å": {"Zr–Cl": 2.387}, "bond_order": 0.86, "relaxed_force_constant_N_per_m": 196, "ligand's_intrinsic_charge_e": -0.45}, {"ligand": "Cl", "count": 1, "distances_Å": {"Zr–Cl": 2.377}, "bond_order": 0.91, "relaxed_force_constant_N_per_m": 202, "ligand's_intrinsic_charge_e": -0.43}, {"ligand": "NMe2", "count": 2, "distances_Å": {"Zr–N": 1.996}, "bond_order": 1.09, "relaxed_force_constant_N_per_m": 330, "ligand's_intrinsic_charge_e": -0.22}], "angles_degrees": {"Cl–Zr–Cl": [114], "Cl–Zr–N": [107, 109, 111], "N–Zr–N": [105]}, "centre's_charge_e": {"intrinsic": 1.32, "Bader": 2.36}, "dipole_moment_D": 4.01, "highest_filled_level_eV": -6.83, "orbital_gap_eV": 5.68, "zero_point_energy_kJ_per_mol": 434.2, "entropy_at_298_K_J_per_mol_K": 510, "strongest_harmonic_infrared_bands_[cm⁻¹,km/mol]": [[396, 119], [561, 103], [976, 183], [2988, 198], [3038, 100]], "atoms_Å": "Zr 0.000 0.000 0.000; Cl -0.426 2.128 -0.993; Cl -1.692 -0.716 1.508; C 2.216 -0.491 2.168; N 1.796 -0.023 0.871; C 2.864 0.560 0.088; H 2.630 0.327 2.771; H 2.991 -1.263 2.080; H 1.373 -0.918 2.713; H 2.493 0.905 -0.885; H 3.663 -0.166 -0.103; H 3.303 1.430 0.591; C -1.109 -1.441 -2.241; N 0.125 -1.317 -1.498; C 1.183 -2.151 -2.003; H -1.501 -2.465 -2.204; H -0.977 -1.155 -3.292; H -1.887 -0.786 -1.828; H 2.090 -2.016 -1.413; H 0.907 -3.213 -1.962; H 1.415 -1.912 -3.050"}}, {"species": "ZrCl2(NMe2)", "name": "dichloro(dimethylamido)zirconium", "formula": "C2H6Cl2NZr", "spin": "doublet", "⟨S²⟩_in_ωB97M-V": 0.752, "starts_relaxed": {"by the learned potential": 24, "by DFT, until clearly higher": 1}, "in_PBE0-D3(BJ)": {"bonds_to_the_centre": [{"ligand": "Cl", "count": 2, "distances_Å": {"Zr–Cl": 2.358}, "bond_order": 0.96, "relaxed_force_constant_N_per_m": 207, "ligand's_intrinsic_charge_e": -0.41}, {"ligand": "NMe2", "count": 1, "distances_Å": {"Zr–N": 1.989}, "bond_order": 1.15, "relaxed_force_constant_N_per_m": 339, "ligand's_intrinsic_charge_e": -0.2}], "angles_degrees": {"Cl–Zr–Cl": [127], "Cl–Zr–N": [117]}, "centre's_charge_e": {"intrinsic": 1.03, "Bader": 1.87}, "centre's_intrinsic_spin_population": 1.07, "dipole_moment_D": 3.57, "highest_filled_level_eV": -5.29, "orbital_gap_eV": 3.5, "zero_point_energy_kJ_per_mol": 219.7, "entropy_at_298_K_J_per_mol_K": 411, "strongest_harmonic_infrared_bands_[cm⁻¹,km/mol]": [[410, 112], [564, 48], [986, 117], [2999, 132], [3051, 46]], "atoms_Å": "Zr 0.000 0.000 0.000; Cl -0.688 2.238 0.284; Cl -1.264 -1.934 0.477; C 2.402 -1.593 -0.955; N 1.831 -0.284 -0.723; C 2.728 0.797 -1.067; H 1.694 -2.380 -0.683; H 2.664 -1.727 -2.011; H 3.310 -1.737 -0.358; H 3.004 0.758 -2.127; H 2.261 1.766 -0.878; H 3.650 0.747 -0.475"}}, {"species": "NMe2", "name": "dimethylaminyl radical", "formula": "C2H6N", "smiles": "C[N]C", "spin": "doublet", "⟨S²⟩_in_ωB97M-V": 0.754}], "run_times": ["search over shapes, conformers and spins, with the learned potential OrbMol-v2, 3 runs (9 to 21 atoms): 11 to 161 s each on 4 vCPUs (AMD EPYC).", "PBE0-D3(BJ) relaxations and vibrations, in the DFT code, 2 runs (12 to 21 atoms): 238 to 680 s each on 8 vCPUs (AMD EPYC).", "single points in four functionals, with PBE0's charges and bond orders, in the DFT code, 2 runs (12 to 21 atoms): 158 to 178 s each on 8 vCPUs (AMD EPYC).", "PBE0-D3(BJ) relaxations and vibrations, in the DFT code (9 atoms): 16 s on 4 vCPUs (AMD EPYC).", "single points in four functionals, with PBE0's charges and bond orders, in the DFT code (9 atoms): 31 s on 4 vCPUs (AMD EPYC).", "PBE0 single points without and with spin–orbit coupling, in the DFT code (21 atoms): 31 s on 8 vCPUs (AMD EPYC).", "CCSD(T) in a triple-zeta basis, and MP2 in a quadruple-zeta one, in the DFT code (21 atoms): 703 s on 32 vCPUs (AMD EPYC).", "PBE0 single points without and with spin–orbit coupling, in the DFT code, 2 runs (9 to 12 atoms): 23 to 98 s each on 4 vCPUs (AMD EPYC).", "CCSD(T) in a triple-zeta basis, and MP2 in a quadruple-zeta one, in the DFT code (12 atoms): 1,083 s on 16 vCPUs (AMD EPYC).", "CCSD(T) in a triple-zeta basis, and MP2 in a quadruple-zeta one, in the DFT code (9 atoms): 28 s on 8 vCPUs (AMD EPYC).", "PBE0-D3(BJ) single points of the two unrelaxed fragments, in the DFT code (12 atoms): 23 s on 8 vCPUs (AMD EPYC)."]}